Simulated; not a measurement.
{"formula": "CoSbS3", "space_group": "Pnma", "property": "refractive index and optical absorption", "method": {"name": "r²SCAN by independent particles, moved to HSE06's gap, without excitons, local fields, phonons or spin–orbit coupling", "program": "dft", "known_error": "In our tests on 54 crystals with direct gaps over 1.2 eV, it missed the refractive index measured below the gap by 3% on average, while Abbe numbers were about a quarter too high, and absorption near the edge was often only half the measured."}, "notes": ["If p, d or f levels of Sb form a band edge, spin–orbit coupling mixes them, which can brighten a weak or forbidden transition, though not one that parity forbids, and can shrink the spread between polarisations.", "The onsets share the error of HSE06's gap. In our tests on eight compounds of Cr, Fe, Co or Ni without moments, HSE06's gap was always wider than the measured one, by 0.5 to 2.3 eV, about as much as it lay above plain r²SCAN's.", "Coordinates of k are in the reciprocal axes of the conventional cell."], "caution": "Some of these results are doubtful; see the notes after them.", "structure": {"cell": {"a": 8.502, "b": 3.537, "c": 12.551}, "sites": [["Co", "4c", 0.1565, 0.25, 0.0463], ["Sb", "4c", 0.0191, 0.25, 0.6653], ["S", "4c", 0.1831, 0.25, 0.4925], ["S", "4c", 0.2813, 0.25, 0.2067], ["S", "4c", 0.4991, 0.25, 0.5969]], "relaxed_in": "r²SCAN", "starting_structure": "a calculated one from the Alexandria database"}, "values": {"refractive_index_at_long_wavelengths": 3.64, "electronic_permittivity": 13.2, "refractive_index_at_589_nm": 5.06, "refractive_index_at_589_nm_by_polarisation": {"along a": 4.76, "along b": 5.07, "along c": 5.36}, "birefringence_at_long_wavelengths": 0.17, "birefringence_at_589_nm": 0.597, "abbe_number": null, "onset_of_direct_absorption_at_1_per_μm_eV": 1.81, "onset_above_band_gap_eV": 0.76, "onset_of_direct_absorption_at_10_per_μm_eV": 2.0, "direct_absorption_at_589_nm_per_μm": 23, "efficiency_of_an_ideal_solar_cell_0.5_μm_thick_by_direct_absorption_percent": 13.9}, "ground_state": {"method": "r²SCAN", "program": "dft", "energy_above_hull_meV_per_atom": 36, "magnetic_order": "none"}, "notes_on_the_results": {"notes": ["Every transition is moved up by 0.75 eV, which makes the least direct gap 1.67 eV, as in HSE06. The band gap in HSE06 is 1.05 eV, and without phonons nothing is absorbed between the two.", "The transition across r²SCAN's least direct gap, at a point near k = (0, 0, 0.22), is weak: its Kane energy 2|p|²/m is 0.19 eV, as a mean over polarisations (0.00 along a, 0.00 along b and 0.58 along c). The first transition at that point whose mean Kane energy is 1 eV or more lies 0.49 eV higher.", "Some polarisation reaches 1 per μm at 1.70 eV, and at 1.93 eV all of them do, a spread of 0.23 eV. By axis, it is first reached at 1.81 eV along a, 1.93 eV along b and 1.70 eV along c.", "Up to 9 eV, the mean ε₂, smoothed, has peaks of 17 at 2.5 eV and 15 at 4.6 eV.", "Light of 589 nm lies above the direct gap, so the index there is the real part of a complex one, which we haven't tested and which can change fast with the wavelength. The mean index doesn't rise from 656 nm to 486, where it is 4.78 and 4.19, so it has no Abbe number.", "Sunlight (AM1.5G) offers 45.5 mA/cm² above the band gap of 1.05 eV, of which a film 500 nm thick on a mirror, with no reflection at its front, absorbs 20.4 by direct transitions. With only the radiative loss of a perfect absorber with that gap, a film's efficiency would be 13.9%. With so indirect a gap a real film also absorbs with a phonon's help, as silicon does, and could be far more efficient.", "If this gap lies between the filled and the empty d levels of Co, HSE06 may overstate it, since in pyrite it sets such levels over 1 eV farther apart than GW does (Zhang and Jiang, 2021, Front. Chem. 9, 747972). The onsets would then be too high, and the index too low.", "The remaining notes are on the crystal's structure and ground state.", "In r²SCAN, a gap as narrow as this crystal's is often half the real one, or less."]}, "run_times": {"this_property": ["HSE06 single point with band energies (20 atoms, 48 k-points, bands at 5 k-points): 42 s on 32 vCPUs (AMD EPYC).", "r²SCAN single point with independent-particle optics, 2 runs (20 atoms, 84 k-points): 48 s (1 k-point for the optics, 48 empty bands) and 13 min (94 empty bands) on 4 vCPUs (AMD EPYC).", "Together these used 79 vCPU-minutes."]}}